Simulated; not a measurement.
{"formula": "InGa2Sb3", "space_group": "Cc", "property": "surface energy and band edges", "of": {"face": "(1 1 -1)", "terminations": ["InGa, with 2 Sb at 0.41 Å beneath it as cut", "Sb, with Sb at 0.09 Å and 2 Ga at 0.50 Å beneath it as cut"]}, "method": {"name": "r²SCAN+rVV10 on a slab", "program": "dft"}, "notes": ["The cut breaks 6.2 Ga–Sb (2.64 to 2.66 Å) and 3.1 In–Sb (2.80 to 2.81 Å) bonds per nm², for the two new faces together.", "The slab's two sides differ, so its energy and stress are their means, and any pair of numbers is in the order of the terminations.", "The slab is bare and stoichiometric. A learned potential (PET-OMat) chose its cut.", "The values leave out spin–orbit coupling.", "The remaining notes are on the crystal's structure and ground state.", "The ground state's two gaps alone don't show whether spin–orbit coupling has inverted the bands.", "With spin–orbit coupling a gap in r²SCAN+rVV10 is usually too narrow, unless the bands are inverted, so it needn't be nearer the real one than the gap without."], "caution": "Some of these results are doubtful; see the notes after them.", "structure": {"cell": {"a": 7.64, "b": 13.249, "c": 7.629, "beta": 109.3}, "sites": [["In", "4a", 0, 0.0855, 0], ["Ga", "4a", 0.0002, 0.4168, -0.0002], ["Ga", "4a", 0.4995, 0.246, 0.9993], ["Sb", "4a", 0.3652, 0.4079, 0.1119], ["Sb", "4a", 0.3684, 0.2412, 0.6294], ["Sb", "4a", 0.3898, 0.0817, 0.1312]], "relaxed_in": "r²SCAN+rVV10", "starting_structure": "a calculated one from the Alexandria database", "slab": {"atoms": 36, "thickness_A": 16.9, "surface_cell": {"a": 7.65, "b": 8.83, "gamma": 106.8}}}, "values": {"mean_surface_energy_J_per_m2": null, "ionisation_energy_eV": null, "electron_affinity_eV": null}, "ground_state": {"method": "r²SCAN+rVV10", "program": "dft", "energy_above_hull_meV_per_atom": 7, "magnetic_order": "none"}, "notes_on_the_results": {"notes": ["As cut, the slab has an electric field inside, from a polar cut or from charge that passes between its sides, and it wasn't relaxed. Another termination of this face needn't have one. Such a field tilts a slab's levels, and makes its energy depend on its thickness. So its figures are unreliable, and none is given as a value.", "The remaining notes are on the crystal's structure and ground state.", "In r²SCAN+rVV10, a gap as narrow as this crystal's is often half the real one, or less."], "on_the_method": {"known_error": "None applies, since it gives no value."}}, "run_times": {"this_property": ["The learned potential PET-OMat, first guess at the structure, which DFT may not use (12 atoms): 8 s on 4 vCPUs (Intel Xeon).", "The learned potential PET-OMat, screening and relaxations of candidate slabs, 5 runs (at most 128 atoms): from 48 s (1 face) to 4.6 min (14 faces) on 16 vCPUs, summing to 9.3 min.", "r²SCAN+rVV10 relaxation in a fixed cell, 6 runs (9 k-points, cell with vacuum): from 29 s (24 atoms, 4 steps) to 1.9 min (60 atoms, 7 steps) on 16 vCPUs, summing to 7.2 min.", "r²SCAN+rVV10 single point, 8 runs: from 15 s (12 atoms, 80 k-points) to 6.8 min (12 atoms, 672 k-points) on 4 vCPUs, summing to 16 min.", "r²SCAN+rVV10 single point (36 atoms, 16 k-points, cell with vacuum): 4 s on one H100 GPU.", "r²SCAN+rVV10 single point, 25 runs: from 14 s (12 atoms, 96 k-points) to 7.5 min (72 atoms, 32 k-points, cell with vacuum) on 16 vCPUs (AMD EPYC), summing to 45 min.", "r²SCAN+rVV10 single point with band energies, 3 runs (cell with vacuum): from 75 s (36 atoms, 16 k-points, bands at 20 k-points) to 4.7 min (60 atoms, 12 k-points, bands at 17 k-points) on 16 vCPUs (AMD EPYC), summing to 9.1 min.", "r²SCAN+rVV10 single point with band energies, 2 runs (12 atoms, bands at 1 k-point): 18 s (36 k-points) and 21 s (4×4×4 k-mesh) on 4 vCPUs.", "HSE06 single point with band energies (12 atoms, 36 k-points, bands at 1 k-point): 40 s on 16 vCPUs (AMD EPYC).", "HSE06 single point, 3 runs (cell with vacuum): from 11 min (24 atoms, 9 k-points) to 35 min (36 atoms, 6 k-points) on 16 vCPUs (AMD EPYC), summing to 80 min.", "Together these used 42 vCPU-hours and 4 s of an H100.", "These runs were for 8 cuts of its faces together."]}}